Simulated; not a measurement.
{"step": "(CH3)2NNH2* → CH3N(CH3)NH* + H*", "face": "HfN(100)", "about": "Part of a network of reactions for the thermal atomic layer deposition of HfN on itself. The slab was cut from the crystal at rev-vdW-DF2's lattice (a = 4.529 Å), and is 6.9 Å thick, with its lowest 50% of atoms held and Hf and N outermost. In rev-vdW-DF2 it had the lowest surface energy of 6 endings with the film's own formula, of 6 low-index faces that aren't polar, each in its smallest cell. In rev-vdW-DF2's tests of this slab with Cl, CO and an adatom, a finer k-mesh than the energies' moved an energy of adsorption by up to 0.02 eV (1.1%), a wider cell (where the site was the same) by 0.01 eV (0.6%), and more held layers by 0.07 eV (3.0%), where the percentages are of those energies' mean size. Its low work function can bring the program's warning of density in the vacuum, but 7.5 Å more vacuum moved the energies of NH₃, NH₂ and Br by at most 0.001 eV (0.1% of their binding). Vibrations are taken on a rigid slab, so by the reduced mass the stretch of a bond to one of its N, other than H's, can be a quarter or more too low.", "method": "Plane-wave PAW DFT in our DFT code. rev-vdW-DF2 made the structures and vibrations, from starts that learned potentials proposed, and r²SCAN+rVV10, optB88-vdW and RPBE are single points on those structures. optB88-vdW is close kin to rev-vdW-DF2, so their agreement shows little, and RPBE has no dispersion, so it binds large fragments too weakly. A star marks what is adsorbed. Each fragment is alone in its cell on a clean face, where a film that grows is crowded and rough. Energies are electronic, with no zero-point energy unless they say so. The slab is Hf40N40, with its lowest 40 atoms held, in a cell of 1.03 nm² by 25 Å, with a dipole correction. Its k-mesh is 2×2 shifted for structures and 3×3 for energies, which are extrapolated from a Gaussian smearing of 0.2 eV. Each energy had a search for lower electronic states. rev-vdW-DF2's also tested for a magnet, and the other methods have spin only where it found one. Wavenumbers are with the slab held still, so by the reduced mass the stretch of a bond to one of its atoms is too low, by up to about half where that atom is much the lighter. Reactants and products are each at their lowest found, and apart, from runs that aren't among those timed here. Free molecules and solids were relaxed in rev-vdW-DF2 too, in cells and meshes of their own, and each method has one cutoff for them and the slab. Atoms count as bonded within 1.22 times the sum of their covalent radii plus 0.1 Å, and hollows of different stacking aren't told apart.", "search": "The learned potential PET-MAD began 18 scans and 40 guesses with the bonds half made, and refined the lowest, which it also tried at 24 other places. Another learned potential climbed from 32 copies of the lowest tops. DFT tried 1 of the lowest paths, and a lower one may exist. Moves between sites and conformers are taken to be faster than the step. One calculator jumped between all these structures, which is the likely cause of any warning on its trajectory's energy.", "known_errors": ["Against 15 barriers of small molecules on Ru, Rh, Ir and NiAl, derived from measurements (three are those of functionals that match molecular beams, one of them RPBE), the mean absolute error was 0.41 eV (46% of the mean size) in rev-vdW-DF2, 0.50 (55%) in r²SCAN+rVV10, 0.35 (39%) in optB88-vdW and 0.16 (18%) in RPBE. On average rev-vdW-DF2 put the 7 from the gas 0.56 eV (77%) too low, the 5 splittings on the surface 0.29 eV (31%) too low and the 3 recombinations 0.28 eV (22%) too high. In rev-vdW-DF2, 29 differences between them of over 0.2 eV (0.87 on average) were 58% off, and 86% had the right sign. So rev-vdW-DF2 missed our pass mark (0.2 eV and 25%, with differences under 50% off and 85% right in sign). RPBE met it. Trends between faces are barely tested. No measured case had a halogen, a precursor or a large ligand, or was on Mo or a silicide.", "A random 162 steps were searched again on PET-MAD alone, about three times as hard and from another seed. In rev-vdW-DF2 its top was over 0.1 eV lower (about 14% of a typical barrier) in 24, and that much higher in 11. Only 10 of the lower ones were converged saddles that lead to the products, and those were at most 0.5 eV lower.", "As a test of the program alone, VASP made r²SCAN+rVV10 single points on the same structures for 1099 steps of smaller fragments without spin. Its barriers differed from our DFT code's by a mean 0.004 eV (0.6% of their mean size), and by at most 0.03."], "outcome": "The top is a saddle that was converged on DFT's forces, with a negative curvature along its mode. DFT relaxations from its two sides gave the structures before and after it. Those could stop at 0.05 eV/Å, so either may be a shelf and no true minimum.", "top_above_the_reactants_eV": {"rev-vdW-DF2": 0.62, "r²SCAN+rVV10": 0.58, "optB88-vdW": 0.65, "RPBE": 0.66, "range": "0.08 eV, 13% of their mean size (0.07 eV without RPBE)"}, "top_above_the_free_molecule_eV": {"rev-vdW-DF2": -0.81, "r²SCAN+rVV10": -1.04, "optB88-vdW": -0.89, "RPBE": 0.37, "range": "1.41 eV, 181% of their mean size (0.23 eV without RPBE)", "signs": "differ, but only by RPBE's"}, "reaction_energy_eV": {"rev-vdW-DF2": -0.84, "r²SCAN+rVV10": -1.16, "optB88-vdW": -1.01, "RPBE": -1.01, "range": "0.32 eV, 32% of their mean size (0.32 eV without RPBE)", "signs": "agree"}, "rates": {"about": "By transition-state theory, at kT/h over the highest in free energy of the top and the two sides, with no tunnelling, diffusion or count of equivalent paths. Where two fragments meet, a constant is per site, and is to be multiplied by both coverages. The adsorbate's atoms vibrate harmonically on a rigid slab, with imaginary modes and those under 50 cm⁻¹ raised to that, which understates the entropy of what is loosely bound.", "°C": [200, 300, 400], "forward": {"rev-vdW-DF2_zero_point_change_to_the_top_eV": -0.16, "rev-vdW-DF2_prefactor_over_the_top_at_300_°C_per_s": "3.6e+12", "log10_rate_constant_per_s": {"rev-vdW-DF2": [7.7, 8.6, 9.2], "r²SCAN+rVV10": [8.0, 8.8, 9.4], "optB88-vdW": [7.3, 8.2, 8.9], "RPBE": [7.2, 8.2, 8.9], "range": [0.8, 0.6, 0.5], "range_without_RPBE": [0.7, 0.6, 0.5]}}, "backward": {"rev-vdW-DF2_zero_point_change_to_the_top_eV": 0.04, "rev-vdW-DF2_prefactor_over_the_top_at_300_°C_per_s": "2.9e+12", "log10_rate_constant_per_s": {"rev-vdW-DF2": [-3.5, -0.7, 1.2], "r²SCAN+rVV10": [-6.5, -3.2, -0.9], "optB88-vdW": [-5.8, -2.6, -0.4], "RPBE": [-5.8, -2.6, -0.4], "range": [3.0, 2.5, 2.1], "range_without_RPBE": [3.0, 2.5, 2.1]}}, "from_the_gas": {"about": "Of an ideal gas that is trapped at every collision, and then either leaves or takes this step, on 15 sites a nm².", "collisions_per_site_and_s_at_10_Pa": [10000.0, 9500.0, 8700.0], "log10_chance_per_collision": {"rev-vdW-DF2": [0.0, 0.0, 0.0], "r²SCAN+rVV10": [0.0, 0.0, 0.0], "optB88-vdW": [0.0, 0.0, 0.0], "RPBE": [-8.4, -7.8, -7.3], "range": [8.4, 7.8, 7.3], "range_without_RPBE": [0.0, 0.0, 0.0]}}}, "in_rev-vdW-DF2": {"apart": {"(CH3)2NNH2*": "N to 1 Hf (×2)", "CH3N(CH3)NH*": "N to 1 Hf (×2)", "H*": "H to 1 Hf"}, "along_the_path": {"before": {"eV_against_the_top_on_the_structures_mesh": -0.62, "parting_N10–H12_Å": 1.03, "bonded": "N to 1 Hf (×2)"}, "top": {"eV_against_the_top_on_the_structures_mesh": 0.0, "parting_N10–H12_Å": 1.39, "bonded": "N to 1 Hf (×2); H to 1 Hf and 1 N"}, "after": {"eV_against_the_top_on_the_structures_mesh": -0.08, "parting_N10–H12_Å": 1.78, "bonded": "N to 1 Hf (×2); H to 1 Hf and 1 N"}}, "at_the_top": {"bonds_to_the_slab_Å": {"N5–Hf(s)": [2.53], "N10–Hf(s)": [2.35], "H12–N(s)": [1.23], "H12–Hf(s)": [2.25]}, "own_bonds_Å": {"C1–N5": 1.48, "N5–C6": 1.48, "N5–N10": 1.46}, "bader_charge_e": -0.23, "bader_charges_e": {"C1": 0.29, "N5": -0.71, "C6": 0.3, "N10": -0.87}, "work_function_eV": {"clean": 2.87, "with_it": 2.38}, "d_band_centre_of_the_bonded_atoms_when_clean_eV": 1.44, "largest_move_of_a_slab_atom_Å": 0.14, "wavenumbers_cm-1": "942i 85 98 167 195 216 263 289 377 442 504 560 591 803 942 970 1067 1130 1157 1186 1288 1337 1365 1390 1395 1413 1423 1437 1446 2884 2893 2966 2972 3007 3020 3279", "structure_Å": "C1 0.00 0.00 2.97; H2 0.31 0.87 2.38; H3 -1.10 -0.02 3.06; H4 0.45 0.07 3.98; N5 0.46 -1.22 2.28; C6 0.13 -2.39 3.11; H7 0.48 -3.31 2.61; H8 -0.97 -2.46 3.23; H9 0.61 -2.32 4.10; N10 1.89 -1.17 2.05; H11 2.38 -1.24 2.95; H12 1.89 -2.18 1.09; Hf(s) -0.42 -1.47 -0.08; Hf(s) 2.68 -0.40 -0.04; N(s) 1.65 -2.59 -0.04"}}, "notes": ["No barrier was sought between the gas and its adsorbed state."], "run_times": ["a search for a fragment's poses with the learned potential PET-MAD (92 atoms): 677 s on 16 vCPUs (Intel Xeon).", "a search for a step's saddles with the learned potential PET-MAD (92 atoms): 473 s on 16 vCPUs (AMD EPYC).", "rev-vdW-DF2 search for a saddle and its ends in our DFT code, with the learned potential PET-MAD choosing the steps (92 atoms): 569 s on 16 vCPUs (Intel Xeon).", "rev-vdW-DF2 relaxation of a slab in our DFT code (80 atoms): 41 s on 16 vCPUs (AMD EPYC).", "rev-vdW-DF2 single point on a slab in our DFT code, with a search for lower electronic states, 3 runs (80 to 92 atoms): 50 to 641 s each on 16 vCPUs (AMD EPYC, Intel Xeon).", "r²SCAN+rVV10 single point on a slab in our DFT code, with a search for lower electronic states, 2 runs (80 to 92 atoms): 185 to 388 s each on 16 vCPUs (AMD EPYC, Intel Xeon).", "optB88-vdW single point on a slab in our DFT code, with a search for lower electronic states, 2 runs (80 to 92 atoms): 68 to 152 s each on 16 vCPUs (AMD EPYC, Intel Xeon).", "RPBE single point on a slab in our DFT code, with a search for lower electronic states, 2 runs (80 to 92 atoms): 60 to 75 s each on 16 vCPUs (AMD EPYC).", "searches for saddles and their ends with a learned potential, and not DFT (92 atoms): 20 s on one shared H100.", "rev-vdW-DF2 force constants of an adsorbate by finite differences in our DFT code, 2 runs (92 atoms): 544 to 762 s each on 16 vCPUs (AMD EPYC)."]}